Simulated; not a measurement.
{"material": "amorphous Hf₄₄Si₃₅Al₂₁ oxide", "nominal_atomic_percent": {"Al": 7.25, "Hf": 15.2, "O": 65.46, "Si": 12.09}, "how_its_cells_were_made": "The learned potential PET-MAD-S 1.6 cooled 6 melts of about 99 atoms (starting temperature 4300 to 4500 K) at 95 to 99 K/ps, with its pressure corrected to DFT's, to 45% of their starting temperature, and then to 300 K in a few ps. VASP, in r²SCAN+rVV10 without spin, then relaxed each glass's atoms and volume at 0 K. Springs kept the hot anions from pairing. So fast a quench leaves more disorder than a real glass has, and the composition may really crystallise or unmix.", "cell": "Number 2 of 6. One cell's values scatter about the glass's.", "atoms_in_the_cell": {"Al": 6, "Hf": 15, "O": 63, "Si": 12}, "structure": {"method": "A learned potential's quench, last relaxed in r²SCAN+rVV10 by our DFT code.", "cubic_cell_side_angstrom": 10.808, "positions_angstrom": {"Al": [[4.66, 1.68, 8.46], [10.38, 1.78, 1.68], [2.2, 8.67, 9.79], [9.98, 9.97, 10.41], [5.0, 7.86, 0.54], [3.59, 7.55, 7.95]], "Hf": [[5.24, 0.55, 1.02], [3.59, 10.28, 6.69], [2.26, 7.73, 2.09], [4.45, 2.96, 5.07], [8.2, 10.63, 2.25], [5.46, 3.69, 0.28], [7.34, 3.48, 2.76], [8.59, 2.05, 10.13], [2.53, 5.23, 10.23], [6.12, 0.1, 4.74], [6.9, 10.46, 9.3], [2.55, 4.09, 2.53], [8.33, 5.34, 5.59], [9.57, 4.83, 10.63], [9.18, 0.59, 5.86]], "O": [[3.17, 4.0, 8.79], [6.16, 10.55, 2.66], [9.28, 3.68, 8.92], [5.82, 2.31, 1.74], [0.63, 5.15, 10.46], [6.65, 9.43, 6.06], [7.54, 8.61, 8.43], [5.28, 2.78, 7.16], [4.43, 1.0, 5.54], [5.62, 9.53, 10.72], [4.95, 1.84, 10.17], [9.18, 9.62, 6.69], [8.06, 7.15, 6.31], [0.88, 3.26, 7.94], [6.25, 2.5, 4.21], [5.31, 0.06, 8.1], [4.15, 4.72, 3.64], [1.23, 2.06, 2.17], [5.19, 6.85, 4.61], [5.15, 6.8, 8.07], [9.04, 0.19, 9.28], [9.63, 2.19, 6.88], [9.27, 5.1, 1.79], [3.51, 8.08, 6.33], [2.77, 7.7, 3.92], [8.97, 6.47, 9.61], [9.75, 6.52, 3.97], [3.4, 3.76, 0.74], [3.22, 8.47, 0.47], [5.95, 4.88, 1.86], [7.65, 3.49, 0.41], [0.67, 9.28, 10.06], [8.11, 0.12, 4.21], [7.31, 0.61, 0.3], [8.76, 1.89, 2.42], [2.37, 6.97, 9.08], [3.25, 9.25, 8.5], [0.12, 8.87, 4.44], [7.44, 3.97, 6.67], [8.54, 8.92, 10.73], [6.87, 5.24, 3.97], [10.72, 0.69, 4.6], [8.8, 8.8, 2.79], [1.78, 10.29, 6.0], [2.86, 3.55, 6.15], [4.47, 9.56, 4.74], [10.01, 0.12, 1.11], [10.22, 2.77, 0.26], [6.14, 4.58, 9.36], [9.08, 4.05, 4.08], [3.34, 0.53, 1.47], [3.22, 2.25, 3.52], [7.23, 1.25, 6.24], [4.45, 6.18, 10.53], [2.43, 5.9, 1.52], [7.16, 1.92, 8.66], [5.05, 7.2, 2.18], [0.31, 7.77, 2.08], [6.58, 7.13, 10.31], [9.99, 4.87, 6.61], [0.76, 4.64, 3.21], [1.93, 10.5, 3.35], [2.99, 1.52, 7.88]], "Si": [[7.88, 8.66, 6.73], [10.1, 8.03, 3.32], [8.04, 7.72, 9.8], [10.03, 5.06, 3.22], [10.16, 3.56, 7.52], [6.91, 2.55, 7.16], [2.44, 3.09, 7.64], [0.93, 10.26, 4.64], [2.43, 1.08, 2.66], [5.63, 6.07, 9.39], [5.45, 5.88, 3.22], [4.08, 7.98, 4.81]]}}, "density": {"method": "The volume that VASP's r²SCAN+rVV10 gave after the learned potential's quench.", "known_error": "It was 4% from the measured density (root mean square) in 45 oxide glasses and dense films.", "g_per_cm3": 5.5}, "thermal_conductivity": {"method": "Calculated by the harmonic theory of Allen and Feldman, in r²SCAN+rVV10 without spin, by our plane-wave PAW DFT code. That relaxed the cell's atoms again at its volume, to 0.003 eV/Å, and found its force constants by perturbation theory, at 500 eV and Γ. They were interpolated to 4×4×4 wavevectors, with the long-ranged forces of the Born charges. A mode's diffusivity sums its couplings to the others by the heat flux, and we gave that sum's delta function a Gaussian's standard deviation of 1.4 meV, which is four spacings of the lower half of the modes. The modes have Bose–Einstein statistics, and the structure is frozen at every temperature. Anharmonicity, the long free paths of sound waves, any electrons' heat and a film's interfaces are left out.", "known_error": "It usually reads low, and it failed its check on films. For about 55 bulk oxide glasses at room temperature, it gave a median 0.8 of the measured value, and 0.65 to 1.1 for eight in ten. About a quarter of those were measured as diffusivities, which we multiplied by our own heat capacities. For 19 oxide and nitride films the median was 0.8 too, but that range was 0.5 to 1.6, and it predicted the changes between one laboratory's films no better than assuming none. In–Zn and In–Ga–Zn oxides read 0.45 to 0.75, and no oxide of Hf or Zr could be checked. Other temperatures are nearly unchecked, and the cold values can be much lower still, as Si₃N₄'s was at 100 K.", "at_300_k_w_per_m_k": 0.651, "along_x_y_and_z_at_300_k_w_per_m_k": [0.689, 0.626, 0.638], "by_temperature_w_per_m_k": {"100 K": 0.326, "150 K": 0.445, "200 K": 0.534, "250 K": 0.601, "300 K": 0.651, "400 K": 0.719, "500 K": 0.761, "600 K": 0.787}}, "dielectric_response": {"method": "Perturbation theory in r²SCAN+rVV10 by our DFT code, on a shifted 2×2×2 mesh, with the ions' part from the harmonic modes at Γ. One soft mode can dominate that part in a cell.", "known_error": "These weren't themselves checked against measurements. In 356 oxide cells both constants were a median 2% above those of a method in VASP, whose static constant erred by about 25% against measured oxides. That one was 1.6 to 1.8 times too high for five of nine films with much La or Zr, and only 0.4 to 0.6 of the four highest measured constants, those of Nb₂O₅, SrTa₂O₆, LaLuO₃ and a bismuth borate.", "electronic_dielectric_constant": 3.14, "static_dielectric_constant": 9.97, "mean_born_charges_e": {"Al": 2.78, "Hf": 4.6, "O": -2.03, "Si": 3.54}}, "run_times": ["r²SCAN+rVV10 relaxation, perturbation theory with a field and Allen–Feldman sums in our DFT code (96 atoms): 580 s on 16 vCPUs (AMD EPYC)."]}